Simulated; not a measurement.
{"formula": "Hf2AuAl2", "space_group": "C2/m", "property": "optical response and colour of a metal", "method": {"name": "r²SCAN", "program": "dft", "known_error": "In our tests on 21 metals, its reflectance near 633 nm missed the measured one by 4 percentage points in the median, but by 19 to 28 in copper, TiN and AuAl₂, and in an earlier test by 38 in VN."}, "notes": ["The spectrum is that of independent particles, without local fields or spin–orbit coupling. The free electrons' damping isn't calculated, but taken as 0.1 eV. The transitions between bands are smeared by 0.1 eV, and their lifetimes, which would smooth peaks and dips, are left out.", "A reflectance is a flat surface's at normal incidence, and the colour is that of its mirror reflection in daylight. They and ε are means over polarisations. The film is free-standing and has that mean ε, and the sunlight is AM1.5G. The sphere is far smaller than the wavelength, and a value for a range is a mean over photon energy.", "r²SCAN puts the filled d bands of Au too high, so any transitions from them begin too low, in a true metal by some tenths of an eV.", "The lowest plasmon is taken as the first energy at which ε₁ rises through zero with an ε₂ under 2, or under 5 if that zero is sharp. The strongest peak of energy loss can lie far higher. Over 8 eV ε₁ often grazes zero, so the plasmon can be many eV wide, and another zero could have counted. Its energy hasn't been tested against measurement."], "values": {"unscreened_plasma_energy_of_free_electrons_eV": 3.3, "least_unscreened_plasma_energy_over_polarisations_eV": 2.9, "polarisation_of_plasmon_and_onset": "in the direction in which the crystal conducts best", "lowest_plasmon_eV": 16.22, "interband_onset_eV": null, "reflectance_percent": {"450 nm": 43, "550 nm": 50, "633 nm": 53, "650 nm": 53}, "permittivity_at_633_nm": {"ε1": -0.48, "ε2": 19}, "interband_ε2": {"0.5 eV": 69, "0.75 eV": 45, "1 eV": 34, "1.25 eV": 30, "1.5 eV": 24, "2 eV": 19, "3 eV": 11, "5 eV": 11}, "plasmonic_quality_−ε1/ε2_at_633_nm": 0.03, "colour_CIELAB": {"L*": 76, "a*": 1, "b*": 8, "C*": 8}, "sunlight_absorbed_by_an_opaque_piece_percent": 44, "daylight_through_a_10_nm_film_percent": 29, "width_of_hyperbolic_range_eV": 0.0, "absorption_of_a_small_sphere_in_water_um2_per_um3": {"400 to 700 nm": 18, "700 to 1350 nm": 5.5}, "mean_interband_ε2_from_800_to_2500_nm": 38}, "structure": {"cell": {"a": 10.151, "b": 4.198, "c": 9.739, "beta": 116.4}, "sites": [["Hf", "4i", 0.0068, 0, 0.1834], ["Hf", "4i", 0.1775, 0, 0.5946], ["Au", "4i", 0.2829, 0, 0.1629], ["Al", "4i", 0.359, 0, 0.9384], ["Al", "4i", 0.4659, 0, 0.6132]], "relaxed_in": "r²SCAN", "starting_structure": "a calculated one from the Alexandria database"}, "ground_state": {"method": "r²SCAN", "program": "dft", "energy_above_hull_meV_per_atom": 53, "magnetic_order": "none"}, "notes_on_the_results": {"notes": ["The free electrons' plasma energy is 3.30 eV (3.8 at 23° from c, 3.2 at 49° from a and 2.9 along b). The plasmon is given for light polarised in the direction in which the crystal conducts best. That polarisation's ε₁ first rises through zero at 2.31 eV, but with an ε₂ of 12 that is too damped to count as a plasmon. The lowest zero that is sharp, or has little loss, is the plasmon at 16.22 eV.", "For light polarised in the direction in which the crystal conducts best, the ε₂ of the transitions between bands is already over 1 at 0.3 eV, the lowest energy that is looked at, so no onset is given. A clear window, in which it stays under 1 just above the plasmon, is looked for only where the plasmon lies under 5 eV.", "At 633 nm, by axis, ε is −2.4 + 21i at 51° from a, −1.5 + 15i at 24° from c and 2.4 + 21i along b. Depending on the polarisation, the reflectance runs from 51 to 57%, a contrast of 6 points.", "The absorption of a small sphere of it in water has no strong, clear peak between 0.5 and 5 eV, but rises to 39 μm² per μm³ by 5 eV. The sphere's plasmon needs ε₁ near −3.5 and a small ε₂.", "From 0.58 eV to 2.14 eV, ε₁ is negative for one polarisation and positive for another, and that is the widest of several such stretches. But to count as hyperbolic it has to be larger in size than ε₂ in both, and no such range is 0.05 eV wide. Within that stretch it comes nearest at 1.12 eV, where ε is −21 + 30i at 5° from c and 12 + 36i nearly perpendicular to the bc plane.", "The remaining notes are on the crystal's structure and ground state.", "Another structure of this formula, one from Alexandria in space group P4/mbm, lies 39 meV per atom below the crystal."]}, "run_times": {"this_property": ["r²SCAN single point with independent-particle optics (10 atoms, 450 k-points, 153 bands, k·p interpolation between the k-points): 92 s on 16 vCPUs (Intel Xeon)."]}}